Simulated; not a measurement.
{"formula": "ZnBe3O4", "space_group": "I-42m", "property": "vacancy", "of": {"defect": "Zn vacancy", "charge": 0}, "method": {"name": "r²SCAN supercell, relaxed in a fixed cell", "program": "dft", "known_error": "In 25 pure metals the vacancy's energy was 0.3 eV from the measured one on average and up to 1.1 eV off, and five vacancies other than O's in compounds with a gap were 0.2 to 1.1 eV too low; no alloy or metallic compound was checked, and of magnetic compounds only two oxides, whose O vacancies were 0.3 and 0.9 eV too high."}, "notes": ["It is in a supercell of 128 atoms that repeats every 11.2 Å.", "In the compound the chemical potential of Zn is at most its element's, and wherever it is lower, the vacancy costs less by as much.", "Only the neutral defect was calculated, though in a crystal with a gap a charged one may cost less.", "The remaining notes are on the crystal's structure and ground state.", "The gap in r²SCAN is typically 20 to 30% too narrow, by our tests."], "caution": "Some of these results are doubtful; see the notes after them.", "structure": {"cell": {"a": 4.021, "c": 7.839}, "sites": [["Zn", "2a", 0, 0, 0], ["Be", "2b", 0, 0, 0.5], ["Be", "4d", 0, 0.5, 0.25], ["O", "8i", 0.2209, 0.2209, 0.3631]], "relaxed_in": "r²SCAN", "starting_structure": "a calculated one from the Materials Project"}, "values": {"formation_energy_with_its_atom_put_in_its_element_eV": 5.99, "the_same_with_no_atom_moved_eV": 6.3, "element_as": "hcp Zn (space group P6_3/mmc)", "change_of_net_moment_muB": 2.0}, "ground_state": {"method": "r²SCAN", "program": "dft", "energy_above_hull_meV_per_atom": 83, "magnetic_order": "none"}, "notes_on_the_results": {"notes": ["Relaxing moves the nearest atoms: 4 O by 0.03 Å outwards.", "The crystal's gap in r²SCAN is 5.16 eV, and the vacancy leaves 1.0 electrons in it, about 0.4 eV above the valence band, and 2.0 empty states in it, about 0.5 eV above the valence band.", "Many real oxides, nitrides and halides trap a hole on one or two anions beside a cation's vacancy, and a functional without exact exchange tends to spread it. So such a vacancy's empty levels may lie much deeper in the gap, and nothing here shows that it is a shallow acceptor.", "A learned potential (PET-OMat) gave DFT its first guess, and found no other low minimum by pushing the atoms around this vacancy. Two further starting structures for DFT had a new bond between two of the vacancy's anions. Those gave no clearly lower form. Also relaxed: the same site from a starting structure with bonded anions, 0.77 eV higher (its largest move is O's 0.84 Å, its shortest new contact is O–O at 1.51 Å and its highest filled level lies about 0.6 eV above the valence band); the same site from a starting structure with bonded anions, 2.10 eV higher (its largest move is O's 0.81 Å, its shortest new contact is O–O at 1.56 Å and its highest filled level lies about 0.7 eV above the valence band)."]}, "run_times": {"this_property": ["The learned potential PET-OMat, relaxations of a supercell with a vacancy (127 atoms, 1 defect position): 59 s on 16 vCPUs (Intel Xeon).", "r²SCAN relaxation in a fixed cell, 5 runs (2×2×2 k-mesh): from 22 s (128 atoms, 4 steps) to 63 s (127 atoms, 9 steps) on 16 vCPUs (Intel Xeon), summing to 3.3 min.", "r²SCAN single point, 10 runs (127 atoms, spin-polarised): from 19 s to 54 s (both of those: 2×2×2 k-mesh) on 16 vCPUs, summing to 7.1 min.", "r²SCAN single point, 2 runs (8 atoms): 6 s (256 k-points) and 7 s (128 k-points) on 4 vCPUs (Intel Xeon).", "Together these used 3.0 vCPU-hours.", "Its runs, timed or not, include those on the perfect crystal, but not any shared ones behind its element's energy."]}}